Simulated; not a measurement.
{"material": "amorphous SiO₂/largely crystalline HfO₂ with an oxide layer of 75% Ge and 25% B", "family": "dipole layers between amorphous silica and largely crystalline hafnia", "design": {"dopant": "Ge", "codopant": "B", "share": 25}, "added_cations_1e14_per_cm2": {"B": 1.81, "Ge": 5.44}, "method": "Learned potentials made this structure. NEP89 quenched the two films, and PET-MAD relaxed them, and then, with every mass set to 25 u, melted the middle of the stack at 5000 K, held it at 3200 K for 4.5 ps, cooled it to 1400 K in 9 ps and then to 100 K, and relaxed it. r²SCAN at 500 eV (PAW, Γ point, dipole correction) then relaxed it for up to 12 steps, towards 0.12 eV/Å. Atoms tagged 0 stayed where the potentials put them, and those tagged 2 moved as one body. The undoped stacks' and crystalline oxides' values were calculated beforehand in the DFT code, with the same PAW files. A threshold shift is the vacuum step of a blank, which is the same stack with a layer of HfO₂, less this stack's.", "check_against_measurements": "This method missed its check: for six elements, differences between mean shifts were 0.32 V off, where 0.25 was allowed and predicting no change gives 0.44. That supports a large change's direction, and not its size. The other quantities are unchecked. No measured shift was compared for B. No measured shift was compared for Ge.", "limits": "There is no silicon channel, gate metal or fixed charge, and the layer was put at the interface by hand. The potentials have no explicit long-range electrostatics. PET-MAD's energies favour large dipoles more than r²SCAN's do, so it probably exaggerates differences between layers. The slab's free faces can set its gap. The melt's height is fixed by an assumed volume for each oxide, which the added thickness mostly repeats.", "note": "This is one small glass. Its step scatters from glass to glass by 0.6 to 1.2 V, depending on the layer, so only the mean of many is a prediction. A state's shares are as the DFT code divides it among the atoms, and another division would give other shares.", "zero_of_the_shifts": "The blank only adds HfO₂ to HfO₂, which should shift nothing, yet its vacuum step lies 0.26 ± 0.05 V from that of the stack with no layer, for an unknown cause. So the zero of these shifts is unsure by about that much, and those from the blank were mostly more negative than the measured ones. This layer's mean shift is negative from the blank and positive from the stack with no layer, so the calculation doesn't show which way it moves a threshold.", "threshold_shift_of_all_cells_V": {"mean": -0.161, "standard_error": 0.087, "cells": 124, "mean_from_the_stack_with_no_layer": 0.099}, "r2SCAN": {"vacuum_step_hafnia_less_silica_eV": 1.11, "slab_gap_eV": 2.486, "highest_filled_state_shares": {"O": 0.95, "Si": 0.0, "Hf": 0.04, "B": 0.0, "Ge": 0.0}, "lowest_empty_state_shares": {"O": 0.61, "Si": 0.23, "Hf": 0.0, "B": 0.0, "Ge": 0.16}, "threshold_shift_V": -3.113, "largest_force_left_eV_per_angstrom": 0.225, "dopants": {"B": {"effective_coordination_number": 2.97, "oxygen_bond_angstrom": 1.367, "share_of_its_oxygens_on_Si": 0.5, "share_of_its_oxygens_on_Hf": 0.33}, "Ge": {"effective_coordination_number": 4.25, "oxygen_bond_angstrom": 1.784, "share_of_its_oxygens_on_Si": 0.29, "share_of_its_oxygens_on_Hf": 0.62}}, "Si_O_Si_bridges": 41, "oxygens_on_one_Si": 13, "O_O_bonds": 0}, "structure_from_the_learned_potentials": {"cell_angstrom": [10.5, 10.5, 30.0], "elements": "O O Si O Si Si Si O O O O Si O O O O O O O Si O Si O Si O Si Si O O Si O Si O O O O O Si O O Si O Si Si O O Si O O O O Si Si O O O Si O Si O O O O O O O O Si O Si Si O Hf O O Hf O Hf O O Hf O Hf O O O O O Hf Hf O O Hf O O O O Hf O O Hf O O O O O O O Hf Hf O O O O Hf O Hf O Hf Hf O O Hf Hf Hf O O Hf O O Hf O Hf O O O O Hf O Hf O O O O B O O Ge O O Ge O Ge Ge O O O O O O Ge Ge O O O B O", "tags": "01110001101101101001010101101101101111000100010111111011000110001001110122111111122221211221121121211211112212212122222112221121222221112211212111111111111111111111111", "positions_angstrom": [[1.367, 3.552, 9.403], [1.629, 5.33, 12.685], [6.751, 5.106, 9.888], [3.294, 3.998, 11.128], [2.68, 0.043, 7.608], [1.785, 3.06, 7.907], [7.221, 2.867, 6.292], [3.96, 0.382, 12.766], [9.112, 7.901, 11.125], [1.906, 1.447, 7.84], [6.704, 8.92, 11.809], [2.758, 7.937, 12.129], [5.672, 4.278, 8.995], [0.078, 7.516, 16.291], [3.471, 6.637, 11.489], [3.459, 10.0, 8.954], [1.119, 0.525, 14.506], [0.466, 3.497, 6.982], [2.461, 7.602, 8.934], [10.151, 0.204, 13.852], [6.526, 1.433, 5.89], [0.078, 4.151, 16.212], [8.234, 2.994, 7.644], [6.793, 10.265, 10.855], [9.153, 5.465, 6.914], [3.174, 5.197, 12.205], [7.555, 1.661, 13.181], [6.089, 9.77, 7.124], [7.536, 0.955, 11.674], [4.628, 1.228, 13.986], [8.081, 5.749, 9.232], [10.452, 8.833, 11.241], [1.082, 2.911, 12.091], [5.876, 3.805, 6.505], [9.364, 9.755, 14.897], [10.279, 10.031, 12.339], [6.255, 6.478, 10.658], [2.078, 2.956, 10.802], [10.291, 7.312, 8.227], [7.688, 7.738, 7.702], [4.943, 3.433, 7.815], [6.266, 1.02, 14.002], [8.811, 6.591, 8.035], [9.366, 3.856, 6.762], [3.839, 0.305, 6.46], [3.489, 9.069, 11.067], [5.399, 0.698, 6.857], [2.769, 1.455, 10.662], [9.588, 4.507, 12.336], [1.193, 7.97, 11.86], [3.287, 8.307, 13.55], [0.512, 4.184, 13.001], [7.982, 4.515, 12.439], [5.242, 8.067, 8.914], [7.304, 4.114, 11.02], [10.322, 2.524, 16.404], [3.756, 8.474, 9.486], [8.5, 3.417, 5.372], [6.584, 8.789, 8.292], [5.304, 0.363, 10.556], [0.395, 4.108, 14.586], [1.533, 9.385, 7.311], [3.312, 3.668, 7.605], [7.314, 9.8, 9.341], [4.407, 2.768, 13.572], [0.505, 9.265, 9.704], [5.182, 1.82, 8.047], [2.209, 0.34, 15.75], [7.418, 3.286, 13.343], [3.837, 0.356, 11.182], [1.046, 8.33, 8.49], [9.087, 1.428, 13.684], [8.446, 9.53, 23.094], [4.948, 0.466, 24.621], [5.143, 6.192, 16.958], [1.862, 0.061, 19.123], [1.413, 9.373, 20.876], [3.527, 5.164, 17.068], [8.544, 6.669, 20.535], [4.773, 9.405, 21.005], [10.159, 2.529, 20.569], [10.193, 5.398, 22.812], [1.441, 4.279, 23.098], [3.196, 0.142, 22.809], [3.194, 5.39, 22.803], [2.602, 6.738, 18.303], [10.196, 0.147, 22.801], [1.025, 8.852, 18.383], [1.338, 5.251, 19.265], [6.695, 6.866, 24.194], [1.443, 0.464, 24.622], [4.599, 6.44, 21.225], [6.159, 7.853, 17.379], [1.441, 2.906, 24.572], [1.387, 4.731, 16.996], [10.331, 3.859, 19.052], [4.94, 2.908, 24.576], [8.595, 5.009, 18.797], [3.193, 2.864, 22.616], [3.532, 9.316, 18.88], [6.857, 2.938, 20.474], [8.442, 5.718, 24.628], [2.386, 9.17, 15.971], [1.49, 4.074, 20.976], [1.484, 6.786, 20.615], [1.456, 1.597, 20.437], [10.194, 8.121, 22.615], [6.694, 8.119, 22.611], [6.49, 6.613, 20.683], [10.195, 6.868, 24.2], [4.945, 5.716, 24.617], [8.353, 0.501, 16.77], [10.196, 2.871, 22.614], [8.588, 4.016, 20.963], [3.195, 6.863, 24.19], [3.195, 8.116, 22.607], [10.196, 1.614, 24.196], [6.696, 0.147, 22.804], [6.696, 1.612, 24.199], [3.169, 2.876, 20.468], [6.685, 4.887, 19.586], [8.446, 0.465, 24.622], [1.444, 9.53, 23.093], [3.195, 1.613, 24.2], [10.187, 7.953, 20.396], [4.972, 3.54, 21.008], [8.444, 8.16, 24.567], [3.389, 7.797, 20.462], [4.944, 8.158, 24.565], [8.447, 2.906, 24.569], [4.944, 4.275, 23.097], [6.696, 5.394, 22.806], [8.445, 4.282, 23.099], [3.707, 1.194, 19.434], [8.607, 9.364, 21.018], [9.901, 1.003, 18.879], [1.447, 8.158, 24.566], [4.946, 9.529, 23.093], [6.238, 1.056, 19.974], [8.052, 10.482, 19.525], [1.447, 5.717, 24.623], [8.442, 1.524, 20.841], [6.69, 2.868, 22.618], [10.219, 6.496, 18.71], [4.19, 3.92, 14.279], [1.848, 0.843, 17.2], [7.953, 2.881, 18.374], [9.18, 1.918, 17.519], [3.714, 0.792, 15.248], [8.001, 8.678, 16.4], [7.477, 7.346, 11.629], [5.207, 8.598, 15.68], [9.242, 7.64, 17.432], [4.952, 10.352, 19.488], [5.534, 7.53, 19.247], [2.703, 6.764, 15.828], [9.24, 4.838, 16.757], [6.296, 9.758, 18.408], [4.136, 5.074, 13.49], [7.794, 6.657, 17.752], [3.665, 8.104, 15.229], [1.622, 7.769, 17.138], [9.096, 8.826, 18.744], [3.137, 4.198, 18.889], [7.64, 6.086, 12.858], [8.566, 9.872, 16.004], [3.964, 3.919, 15.584]]}, "structure_after_r2SCAN": {"cell_angstrom": [10.5, 10.5, 30.0], "elements": "O O Si O Si Si Si O O O O Si O O O O O O O Si O Si O Si O Si Si O O Si O Si O O O O O Si O O Si O Si Si O O Si O O O O Si Si O O O Si O Si O O O O O O O O Si O Si Si O Hf O O Hf O Hf O O Hf O Hf O O O O O Hf Hf O O Hf O O O O Hf O O Hf O O O O O O O Hf Hf O O O O Hf O Hf O Hf Hf O O Hf Hf Hf O O Hf O O Hf O Hf O O O O Hf O Hf O O O O B O O Ge O O Ge O Ge Ge O O O O O O Ge Ge O O O B O", "tags": "01110001101101101001010101101101101111000100010111111011000110001001110122111111122221211221121121211211112212212122222112221121222221112211212111111111111111111111111", "positions_angstrom": [[1.367, 3.552, 9.403], [1.641, 5.13, 12.725], [6.755, 5.097, 9.907], [3.298, 3.866, 11.1], [2.68, 0.043, 7.608], [1.785, 3.06, 7.907], [7.221, 2.867, 6.292], [3.906, 0.274, 12.759], [9.123, 7.829, 11.08], [1.906, 1.447, 7.84], [6.748, 8.881, 11.82], [2.758, 7.795, 12.082], [5.672, 4.278, 8.995], [0.027, 6.84, 16.072], [3.358, 6.482, 11.356], [3.459, 10.0, 8.954], [1.11, 0.375, 14.419], [0.466, 3.497, 6.982], [2.461, 7.602, 8.934], [10.127, 0.033, 13.842], [6.526, 1.433, 5.89], [0.034, 3.591, 16.14], [8.234, 2.994, 7.644], [6.799, 10.225, 10.872], [9.153, 5.465, 6.914], [3.164, 5.074, 12.166], [7.535, 1.569, 13.201], [6.089, 9.77, 7.124], [7.526, 0.93, 11.661], [4.586, 1.137, 13.973], [8.081, 5.749, 9.232], [10.45, 8.784, 11.228], [1.038, 2.756, 12.001], [5.876, 3.805, 6.505], [9.421, 9.405, 14.756], [10.246, 9.998, 12.268], [6.259, 6.463, 10.671], [2.072, 2.856, 10.771], [10.291, 7.312, 8.227], [7.688, 7.738, 7.702], [4.943, 3.433, 7.815], [6.22, 0.938, 13.966], [8.811, 6.591, 8.035], [9.366, 3.856, 6.762], [3.839, 0.305, 6.46], [3.482, 8.986, 11.054], [5.399, 0.698, 6.857], [2.763, 1.362, 10.609], [9.603, 4.413, 12.332], [1.191, 7.925, 11.854], [3.459, 8.002, 13.448], [0.508, 3.981, 12.983], [8.001, 4.441, 12.449], [5.242, 8.067, 8.914], [7.317, 4.088, 11.013], [10.26, 1.968, 16.321], [3.756, 8.474, 9.486], [8.5, 3.417, 5.372], [6.584, 8.789, 8.292], [5.293, 0.279, 10.569], [0.384, 3.653, 14.517], [1.533, 9.385, 7.311], [3.312, 3.668, 7.605], [7.314, 9.8, 9.341], [4.357, 2.661, 13.488], [0.505, 9.265, 9.704], [5.182, 1.82, 8.047], [2.206, 0.085, 15.65], [7.44, 3.199, 13.33], [3.822, 0.283, 11.185], [1.046, 8.33, 8.49], [9.017, 1.228, 13.752], [8.317, 8.817, 22.975], [4.819, -0.247, 24.502], [4.983, 5.944, 17.385], [1.744, -0.491, 18.932], [1.323, 8.71, 20.669], [3.503, 4.765, 17.149], [8.466, 5.876, 20.41], [4.571, 8.771, 20.871], [10.014, 1.885, 20.441], [10.064, 4.685, 22.694], [1.312, 3.566, 22.979], [3.067, -0.571, 22.691], [3.065, 4.677, 22.684], [2.349, 6.198, 18.239], [10.067, -0.566, 22.683], [0.912, 8.464, 17.929], [1.18, 4.624, 19.173], [6.566, 6.153, 24.076], [1.314, -0.249, 24.504], [4.38, 5.905, 20.615], [6.226, 7.472, 17.355], [1.312, 2.194, 24.453], [1.349, 4.182, 16.898], [10.164, 3.276, 18.944], [4.811, 2.195, 24.457], [8.43, 4.434, 18.618], [3.064, 2.151, 22.497], [3.408, 8.673, 18.719], [6.728, 2.292, 20.347], [8.314, 5.005, 24.51], [2.386, 8.944, 15.665], [1.351, 3.412, 20.858], [1.231, 6.122, 20.544], [1.32, 0.974, 20.287], [10.065, 7.408, 22.496], [6.565, 7.406, 22.493], [6.357, 6.003, 20.626], [10.066, 6.155, 24.082], [4.816, 5.004, 24.498], [8.232, 0.032, 16.553], [10.067, 2.158, 22.496], [8.432, 3.314, 20.872], [3.067, 6.15, 24.072], [3.066, 7.403, 22.488], [10.067, 0.902, 24.077], [6.567, -0.566, 22.686], [6.567, 0.9, 24.081], [3.042, 2.259, 20.36], [6.561, 4.29, 19.445], [8.317, -0.248, 24.503], [1.316, 8.817, 22.975], [3.066, 0.9, 24.081], [9.929, 7.23, 20.313], [4.849, 2.929, 20.886], [8.315, 7.447, 24.449], [3.022, 7.289, 20.336], [4.815, 7.445, 24.446], [8.318, 2.193, 24.451], [4.815, 3.562, 22.978], [6.567, 4.681, 22.687], [8.316, 3.569, 22.981], [3.587, 0.589, 19.32], [8.493, 8.678, 20.912], [9.764, 0.39, 18.724], [1.318, 7.445, 24.448], [4.817, 8.816, 22.975], [6.106, 0.377, 19.98], [7.886, 9.794, 19.43], [1.318, 5.004, 24.505], [8.321, 0.839, 20.685], [6.561, 2.155, 22.5], [10.108, 5.92, 18.534], [4.261, 3.833, 14.199], [1.842, 0.495, 17.126], [7.813, 2.309, 18.238], [9.063, 1.363, 17.406], [3.691, 0.694, 15.227], [8.055, 8.192, 16.202], [7.501, 7.298, 11.658], [5.273, 8.117, 15.59], [9.212, 7.049, 17.241], [4.812, 9.746, 19.378], [6.386, 7.404, 19.354], [2.755, 6.463, 15.784], [9.159, 4.228, 16.616], [6.061, 9.438, 18.083], [4.194, 4.981, 13.395], [7.745, 6.067, 17.421], [3.678, 7.85, 15.176], [1.515, 7.192, 16.956], [9.011, 8.2, 18.596], [3.023, 3.635, 18.816], [7.672, 6.018, 12.857], [8.567, 9.414, 15.842], [4.173, 3.842, 15.517]]}, "run_times": ["melt and quench of 2 cells with the learned potential PET-MAD, 64 runs (167 atoms): 2,628 to 5,734 s each on 4 vCPUs (AMD EPYC, Intel Xeon).", "r²SCAN relaxation, 127 runs (167 atoms): 89 to 947 s each on 16 vCPUs (AMD EPYC, Intel Xeon).", "HSE06 single point, 4 runs (167 atoms): 550 to 1,149 s each on 16 vCPUs (AMD EPYC, Intel Xeon)."]}